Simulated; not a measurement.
{"formula": "MgHg2CdS4", "space_group": "I-42m", "property": "surface energy and band edges", "of": {"face": "(0 0 1)", "termination": "half a plane of Hg, with 2 S at 1.50 Å beneath it as cut"}, "method": {"name": "r²SCAN+rVV10 on a slab, with HSE06 for the band edges that are marked so", "program": "dft", "known_error": "In our tests on ten faces, ionisation energies were on average 0.4 eV off in HSE06 and 0.8 in r²SCAN, and up to 1.1 and 1.7 too low (MgO), and seven faces' affinities 0.3 and 0.4 eV off on average, and up to 0.9 and 1.2; the surface energy is untested."}, "notes": ["The cut leaves half of one plane on each side, and a face that ends in a whole plane can have very different values.", "The cut breaks 11.7 Hg–S (2.55 Å) bonds per nm², for the two new faces together.", "The slab is bare and stoichiometric. A learned potential (PET-OMat) chose its cut and starting positions, from which r²SCAN+rVV10 relaxed it, with its middle held. A reconstruction may have been missed.", "The values leave out spin–orbit coupling.", "The remaining notes are on the crystal's structure and ground state.", "Without spin–orbit coupling, a narrow gap in r²SCAN+rVV10 of a compound of Sb, Te, Hg or Tl can be too wide as well as too narrow."], "caution": "Some of these results are doubtful; see the notes after them.", "values": {"surface_energy_J_per_m2": 0.35, "ionisation_energy_eV": 6.04, "electron_affinity_eV": 4.93, "ionisation_energy_hse06_eV": 6.38, "electron_affinity_hse06_eV": 4.65, "gap_at_face_eV": 1.12, "tensile_surface_stress_averaged_over_directions_N_per_m": 0.1, "outer_atoms_move_out_from_slab_middle_A": {"Hg": -1.21}}, "structure": {"cell": {"a": 5.839, "c": 11.551}, "sites": [["Mg", "2a", 0, 0, 0], ["Hg", "4d", 0, 0.5, 0.25], ["Cd", "2b", 0, 0, 0.5], ["S", "8i", 0.2431, 0.2431, 0.12]], "relaxed_in": "r²SCAN+rVV10", "starting_structure": "a calculated one from the Alexandria database", "slab": {"atoms": 32, "thickness_A": 23.1, "surface_cell": {"a": 5.84, "b": 5.84, "gamma": 90.0}}}, "ground_state": {"method": "r²SCAN+rVV10", "program": "dft", "energy_above_hull_meV_per_atom": 42, "magnetic_order": "none"}, "notes_on_the_results": {"notes": ["Relaxing moves Hg atoms by up to 1.2 Å, so the values are of a face that has rearranged, and may no longer end as it was cut."]}, "run_times": {"this_property": ["The learned potential PET-OMat, first guess at the structure, which DFT may not use (8 atoms): 7 s on 4 vCPUs (AMD EPYC).", "The learned potential PET-OMat, screening and relaxations of candidate slabs, 3 runs (at most 128 atoms): from 40 s (1 face) to 2.5 min (13 faces) on 16 vCPUs, summing to 4.0 min.", "r²SCAN+rVV10 relaxation in a fixed cell, 2 runs (9 k-points, cell with vacuum): 38 s (32 atoms, 2 steps) and 50 s (24 atoms, 5 steps) on 4 vCPUs (Intel Xeon 6975P-C).", "r²SCAN+rVV10 single point, 5 runs: from 6 s (8 atoms, 54 k-points) to 45 s (24 atoms, 16 k-points, cell with vacuum) on 4 vCPUs, summing to 2.0 min.", "r²SCAN+rVV10 single point with band energies, 2 runs: 8 s (8 atoms, 32 k-points, bands at 1 k-point) and 4.2 min (32 atoms, 16 k-points, bands at 28 k-points, cell with vacuum) on 4 vCPUs (AMD EPYC).", "HSE06 single point, 4 runs: from 16 s (8 atoms, 75 k-points) to 89 s (40 atoms, 3 k-points, cell with vacuum) on 16 vCPUs (AMD EPYC), summing to 3.0 min.", "r²SCAN+rVV10 single point with band energies (8 atoms, 75 k-points, bands at 1 k-point): 9 s on 4 vCPUs (AMD EPYC).", "r²SCAN+rVV10 single point with band energies, 2 runs (cell with vacuum): 37 s (40 atoms, 9 k-points, bands at 13 k-points) and 1.8 min (64 atoms, 8 k-points, bands at 18 k-points) on 16 vCPUs (AMD EPYC).", "r²SCAN+rVV10 single point, 3 runs (24 atoms, cell with vacuum): from 17 s (4 k-points) to 23 s (9 k-points) on 4 vCPUs (AMD EPYC), summing to 58 s.", "r²SCAN+rVV10 single point, 5 runs (cell with vacuum): from 11 s (40 atoms, 3 k-points) to 46 s (64 atoms, 8 k-points) on 16 vCPUs (AMD EPYC), summing to 2.0 min.", "r²SCAN+rVV10 relaxation in a fixed cell, 4 runs (cell with vacuum): from 19 s (24 atoms, 9 k-points, 5 steps) to 36 s (64 atoms, 3 k-points, 5 steps) on 16 vCPUs (AMD EPYC), summing to 2.0 min.", "Together these used 4.2 vCPU-hours.", "These runs were for 3 cuts of its faces together."]}}